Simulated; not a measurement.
{"formula": "Zn3(PO4)2", "space_group": "C2/c", "property": "phonon spectrum", "method": {"name": "harmonic phonons by finite displacements in r²SCAN", "program": "The DFT code for the forces and phonopy 4.13 for the interpolation, with our own scripts for the force constants and sums", "known_error": "In our tests of r²SCAN on insulators without moments, the highest optical frequency at Γ, without any longitudinal shift, was typically 1.3% from the measured one (91 crystals) and the entropy at 298 K 1.2% (62), with nine in ten within about 6 and 4%, but one soft polar mode was 30% too low."}, "notes": ["The force constants are from frozen waves at 10 distinct wavevectors, on a superlattice that is at least 11 Å across.", "The LO–TO splitting is from Born charges and ε∞ found by perturbation theory with r²SCAN.", "The optical frequencies at Γ are without the shift of the longitudinal modes.", "The sums over the modes are given whether or not the crystal survives to each temperature, and leave out anharmonicity and thermal expansion.", "An instability between the calculated wavevectors could be missed, as could a weak one to a uniform strain.", "The Debye temperature is that of a Debye spectrum with the same mean frequency, and can lie far from the usual one, which rests on the sound waves.", "The dispersion's lines are in the reciprocal axes of the conventional cell, and run from Γ up to the wave that doubles the primitive cell. A point with * is interpolated, which is least sure for the lowest branches, and can make a real mode imaginary. At ζ = 0 the longitudinal modes have their shift for that direction.", "Wavevectors q are in the reciprocal axes of the conventional cell.", "The remaining notes are on the crystal's structure and ground state.", "The gap in r²SCAN is typically 20 to 30% too narrow, by our tests."], "structure": {"cell": {"a": 8.192, "b": 5.647, "c": 14.971, "beta": 105.07}, "sites": [["Zn", "4e", 0, 0.2479, 0.25], ["Zn", "8f", 0.2323, 0.4456, 0.9323], ["P", "8f", 0.1597, 0.4296, 0.6286], ["O", "8f", 0.0074, 0.4702, 0.3542], ["O", "8f", 0.1191, 0.1942, 0.5779], ["O", "8f", 0.209, 0.0813, 0.2789], ["O", "8f", 0.2173, 0.3931, 0.0629]], "relaxed_in": "r²SCAN", "starting_structure": "a measured one from the Crystallography Open Database"}, "values": {"has_imaginary_modes": false, "highest_frequency_cm-1": 1185, "optical_frequencies_at_gamma_cm-1": [39, 50, 58, 70, 73, 86, 90, 99, 116, 124, 124, 129, 135, 156, 159, 162, 163, 178, 179, 180, 185, 192, 205, 212, 231, 232, 235, 245, 253, 259, 262, 320, 321, 325, 325, 422, 428, 431, 434, 452, 455, 455, 462, 504, 506, 515, 518, 544, 544, 544, 546, 584, 584, 585, 586, 653, 670, 671, 676, 944, 947, 949, 955, 955, 974, 998, 998, 1040, 1043, 1044, 1045, 1112, 1157, 1158, 1176], "highest_longitudinal_frequency_at_gamma_cm-1": 1185, "frequencies_at_zone_boundary_cm-1": {"q = (0, 0, 1/2)": [26, 26, 32, 32, 36, 36, 72, 72, 92, 92, 105, 105, 125, 125, 147, 147, 148, 148, 163, 163, 178, 178, 190, 190, 201, 201, 230, 230, 234, 234, 256, 256, 261, 261, 320, 320, 325, 325, 424, 424, 436, 436, 455, 455, 462, 462, 505, 505, 519, 519, 544, 544, 546, 546, 584, 584, 585, 585, 671, 671, 676, 676, 948, 948, 955, 955, 973, 973, 998, 998, 1043, 1043, 1044, 1044, 1157, 1157, 1176, 1176], "q = (1, 0, 0)": [42, 71, 73, 75, 80, 80, 85, 87, 98, 108, 124, 126, 133, 136, 147, 151, 154, 158, 159, 169, 172, 185, 191, 194, 203, 207, 207, 217, 221, 230, 237, 243, 243, 248, 320, 321, 329, 336, 425, 430, 431, 435, 439, 442, 450, 452, 503, 504, 510, 514, 541, 542, 546, 546, 585, 589, 596, 599, 662, 665, 669, 671, 948, 949, 967, 969, 971, 972, 1030, 1034, 1058, 1062, 1082, 1085, 1120, 1121, 1140, 1145], "q = (1/2, 1/2, 1/2)": [51, 64, 66, 71, 75, 77, 90, 93, 97, 107, 121, 123, 129, 144, 144, 149, 156, 157, 164, 169, 177, 178, 190, 190, 198, 207, 207, 219, 229, 237, 264, 267, 269, 272, 313, 319, 323, 328, 418, 421, 422, 427, 441, 446, 458, 464, 504, 508, 511, 517, 541, 543, 544, 550, 579, 580, 585, 589, 661, 666, 675, 676, 942, 951, 955, 962, 966, 970, 996, 1017, 1042, 1079, 1082, 1116, 1119, 1130, 1145, 1161], "q = (1/2, 1/2, 0)": [57, 62, 64, 68, 73, 85, 85, 94, 98, 105, 121, 122, 131, 140, 148, 151, 152, 158, 166, 167, 177, 178, 188, 196, 196, 202, 209, 217, 234, 234, 264, 268, 268, 272, 312, 319, 325, 328, 418, 421, 422, 427, 441, 447, 458, 464, 504, 507, 514, 516, 542, 542, 544, 550, 579, 582, 583, 589, 660, 670, 671, 678, 943, 951, 957, 958, 969, 969, 998, 1017, 1042, 1069, 1100, 1105, 1119, 1130, 1150, 1158], "q = (1, 0, 1/2)": [60, 60, 74, 74, 79, 79, 86, 86, 100, 100, 128, 128, 133, 133, 143, 143, 156, 156, 168, 168, 180, 180, 195, 195, 201, 201, 213, 213, 227, 227, 238, 238, 247, 247, 320, 320, 333, 333, 426, 426, 436, 436, 439, 439, 451, 451, 503, 503, 512, 512, 541, 541, 546, 546, 587, 587, 598, 598, 664, 664, 670, 670, 949, 949, 967, 967, 971, 971, 1033, 1033, 1060, 1060, 1084, 1084, 1120, 1120, 1143, 1143]}, "dispersion_cm-1": {"(ζ, 0, 0)": {"ζ = 0": [0, 0, 0, 39, 50, 58, 69, 73, 86, 90, 99, 117, 124, 129, 130, 135, 157, 159, 162, 163, 179, 179, 180, 185, 192, 207, 218, 231, 232, 235, 253, 258, 259, 262, 320, 321, 325, 345, 422, 429, 431, 434, 455, 455, 461, 462, 504, 506, 518, 520, 544, 544, 546, 547, 584, 585, 586, 598, 659, 670, 671, 676, 947, 948, 955, 955, 974, 984, 998, 998, 1043, 1044, 1045, 1062, 1157, 1157, 1158, 1176], "ζ = 1/2": [38, 49, 49, 66, 78, 78, 82, 84, 93, 105, 116, 120, 128, 137, 139, 145, 148, 156, 164, 165, 166, 171, 180, 182, 198, 202, 213, 219, 228, 234, 248, 252, 258, 262, 321, 324, 336, 337, 427, 428, 431, 434, 439, 442, 455, 463, 504, 504, 511, 517, 540, 541, 544, 548, 582, 592, 593, 601, 659, 664, 672, 673, 946, 947, 961, 964, 973, 978, 1017, 1033, 1048, 1049, 1071, 1072, 1122, 1137, 1153, 1160], "ζ = 1": [42, 71, 73, 75, 80, 80, 85, 87, 98, 108, 124, 126, 133, 136, 147, 151, 154, 158, 159, 169, 172, 185, 191, 194, 203, 207, 207, 217, 221, 230, 237, 243, 243, 248, 320, 321, 329, 336, 425, 430, 431, 435, 439, 442, 450, 452, 503, 504, 510, 514, 541, 542, 546, 546, 585, 589, 596, 599, 662, 665, 669, 671, 948, 949, 967, 969, 971, 972, 1030, 1034, 1058, 1062, 1082, 1085, 1120, 1121, 1140, 1145]}, "(0, ζ, 0)": {"ζ = 0": [0, 0, 0, 39, 51, 58, 69, 73, 86, 91, 99, 117, 124, 125, 129, 136, 156, 159, 163, 164, 178, 179, 185, 188, 192, 205, 212, 232, 235, 241, 245, 253, 262, 262, 320, 325, 325, 344, 422, 429, 434, 439, 452, 455, 462, 462, 504, 506, 515, 522, 544, 544, 544, 549, 584, 584, 585, 588, 653, 671, 676, 680, 944, 947, 949, 955, 961, 982, 998, 998, 1040, 1044, 1045, 1112, 1128, 1157, 1167, 1176], "ζ = 1/2": [59, 63, 73, 75, 85, 89, 95, 96, 105, 106, 114, 124, 127, 137, 139, 144, 157, 162, 162, 167, 171, 172, 179, 188, 195, 208, 209, 218, 230, 243, 266, 266, 270, 273, 317, 323, 325, 328, 423, 424, 427, 431, 440, 445, 452, 455, 500, 512, 512, 517, 542, 544, 545, 551, 577, 580, 584, 587, 662, 667, 674, 678, 944, 951, 956, 963, 964, 969, 1004, 1011, 1054, 1074, 1079, 1118, 1119, 1143, 1144, 1150], "ζ = 1": [42, 71, 73, 75, 80, 80, 85, 87, 98, 108, 124, 126, 133, 136, 147, 151, 154, 158, 159, 169, 172, 185, 191, 194, 203, 207, 207, 217, 221, 230, 237, 243, 243, 248, 320, 321, 329, 336, 425, 430, 431, 435, 439, 442, 450, 452, 503, 504, 510, 514, 541, 542, 546, 546, 585, 589, 596, 599, 662, 665, 669, 671, 948, 949, 967, 969, 971, 972, 1030, 1034, 1058, 1062, 1082, 1085, 1120, 1121, 1140, 1145]}, "(0, 0, ζ)": {"ζ = 0": [0, 0, 0, 39, 50, 60, 69, 73, 86, 90, 99, 117, 124, 129, 135, 135, 158, 159, 162, 163, 179, 180, 185, 188, 192, 211, 230, 231, 232, 235, 253, 259, 259, 262, 320, 321, 325, 325, 422, 429, 431, 439, 455, 455, 461, 462, 504, 506, 518, 520, 544, 544, 545, 546, 584, 585, 585, 586, 670, 671, 676, 676, 947, 949, 955, 955, 972, 974, 998, 998, 1043, 1044, 1044, 1045, 1157, 1158, 1176, 1176], "ζ = 1/4*": [14, 17, 18, 36, 45, 51, 70, 74, 90, 91, 99, 113, 124, 127, 139, 139, 154, 156, 161, 164, 178, 178, 189, 191, 192, 208, 230, 230, 233, 235, 254, 258, 259, 262, 320, 321, 325, 325, 422, 426, 433, 438, 455, 455, 461, 462, 504, 506, 519, 520, 544, 544, 545, 546, 584, 585, 585, 586, 670, 671, 676, 676, 947, 948, 955, 955, 973, 974, 998, 998, 1043, 1044, 1044, 1045, 1157, 1157, 1176, 1176], "ζ = 1/2": [26, 26, 32, 32, 36, 36, 72, 72, 92, 92, 105, 105, 125, 125, 147, 147, 148, 148, 163, 163, 178, 178, 190, 190, 201, 201, 230, 230, 234, 234, 256, 256, 261, 261, 320, 320, 325, 325, 424, 424, 436, 436, 455, 455, 462, 462, 505, 505, 519, 519, 544, 544, 546, 546, 584, 584, 585, 585, 671, 671, 676, 676, 948, 948, 955, 955, 973, 973, 998, 998, 1043, 1043, 1044, 1044, 1157, 1157, 1176, 1176]}}, "density_of_states": {"bin_width_cm-1": 100, "percent_of_modes": [11, 20, 12, 5, 10, 15, 5, 0, 0, 8, 7, 6]}, "mean_frequency_cm-1": 461, "mean_frequency_by_element_cm-1": {"Zn": 183, "P": 644, "O": 519}, "debye_temperature_of_the_mean_frequency_K": 884, "widest_gap_cm-1": 259, "branch_groups": [{"branches": 34, "range_cm-1": [0, 275], "kinetic_energy_percent": {"Zn": 46, "O": 45}}, {"branches": 4, "range_cm-1": [312, 347], "kinetic_energy_percent": {"O": 66, "Zn": 20, "P": 14}}, {"branches": 8, "range_cm-1": [417, 466], "kinetic_energy_percent": {"O": 78, "Zn": 12}}, {"branches": 4, "range_cm-1": [500, 523], "kinetic_energy_percent": {"O": 86, "P": 11}}, {"branches": 4, "range_cm-1": [539, 551], "kinetic_energy_percent": {"O": 74, "P": 23}}, {"branches": 4, "range_cm-1": [577, 602], "kinetic_energy_percent": {"O": 74, "P": 23}}, {"branches": 4, "range_cm-1": [653, 682], "kinetic_energy_percent": {"O": 80, "P": 16}}, {"branches": 16, "range_cm-1": [941, 1185], "kinetic_energy_percent": {"O": 70, "P": 30}}], "zero_point_energy_meV_per_atom": 85.7, "vibrational_free_energy_meV_per_atom": {"50 K": 85, "100 K": 83, "200 K": 74, "298 K": 57, "600 K": -25, "1000 K": -186}, "vibrational_entropy_J_per_K_mol_atoms": {"50 K": 1.8, "100 K": 5.7, "200 K": 12.9, "298 K": 18.9, "600 K": 32.6, "1000 K": 44.2}, "isochoric_heat_capacity_J_per_K_mol_atoms": {"50 K": 3.5, "100 K": 7.8, "200 K": 13.3, "298 K": 16.8, "600 K": 21.8, "1000 K": 23.6}, "isochoric_specific_heat_at_298_K_J_per_g_K": 0.566, "mean_on_site_force_constant_N_per_m": {"Zn": 189, "P": 1014, "O": 356}, "rms_displacement_along_one_axis_at_298_K_Å": {"Zn": 0.106, "P": 0.09, "O": 0.115}, "rms_displacement_along_one_axis_at_0_K_Å": {"Zn": 0.046, "P": 0.042, "O": 0.061}, "rms_displacement_by_axis_at_298_K_Å": {"Zn": {"a": 0.104, "b": 0.099, "c": 0.116}, "P": {"a": 0.085, "b": 0.084, "c": 0.098}, "O": {"a": 0.113, "b": 0.111, "c": 0.121}}}, "measured": ["Measured on Zn3(PO4)2 (phase not stated): heat capacity 234.1 J/(mol K), or 18.01 J/(K·mol of atoms) (298 K).", "Measured on Zn3(PO4)2 (phase not stated): heat capacity 234.1 J/(mol K) (298 K).", "Measured on Zn3(PO4)2 (phase not stated): standard entropy 237 J/(mol K) (298 K).", "Measured on Zn3(PO4)2 (phase not stated): standard entropy 237 J/(mol K), or 18.23 J/(K·mol of atoms) (298 K)."], "ground_state": {"method": "r²SCAN", "program": "dft", "energy_above_hull_meV_per_atom": 0, "magnetic_order": "none"}, "notes_on_the_results": {"notes": ["The zone's boundary is listed only where a wave doubles the cell. The softest mode there has 54% of its kinetic energy on Zn, 31% on O and 14% on P, and moves the atoms mostly along a."]}, "run_times": {"this_property": ["r²SCAN single point, 140 runs: from 12 s (26 atoms, 64 k-points) to 52 s (52 atoms, 32 k-points) on 16 vCPUs, summing to 61 min.", "r²SCAN single point, 120 runs: from 14 s (52 atoms, 32 k-points) to 89 s (104 atoms, 16 k-points) on 16 vCPUs, summing to 83 min.", "r²SCAN DFPT permittivity and Born charges with their ground state (26 atoms, 32 k-points, further k-points of its own for the field's response): 22 s on 16 vCPUs (AMD EPYC).", "phonopy, phonon spectrum and thermal properties from given force constants (26 atoms): 12 s on 4 vCPUs (AMD EPYC).", "phonopy, phonon density of states from given force constants (26 atoms): 5 s on 4 vCPUs (AMD EPYC).", "phonopy, phonon dispersion from given force constants (26 atoms): 2 s on 4 vCPUs (AMD EPYC).", "Together these used 38 vCPU-hours."]}}